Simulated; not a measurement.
{"formula": "Bi4O4Se3", "space_group": "Amm2", "property": "Raman spectrum", "method": {"name": "harmonic modes at Γ, from force constants, Born charges and Raman tensors by perturbation theory in r²SCAN, with Placzek's formula for a powder's areas at 532 nm and 300 K, off resonance", "program": "The DFT code, with our own scripts for the modes, their symmetries and their areas", "known_error": "In our tests on 40 insulators, half of 110 measured Raman lines were met within 1.4%, and nine in ten within 7%; none of those crystals had an imaginary mode at Γ."}, "notes": ["Strongest means of largest area. Widths aren't calculated, and a narrow line may stand taller.", "A mode whose frequency is imaginary or zero has no Raman strength.", "Only a few kinds of bond are examined in naming a mode's motion, so it may also stretch others.", "A negative frequency is an imaginary one.", "The vibrations are calculated without spin–orbit coupling, which can shift them with such heavy atoms.", "The remaining notes are on the crystal's structure and ground state.", "The ground state's two gaps alone don't show whether spin–orbit coupling has inverted the bands.", "Without spin–orbit coupling, the gap in r²SCAN of a compound of Pb, Bi or Po can be far wider than the real one, as it is in PbTe and Bi₂Te₃.", "With spin–orbit coupling a gap in r²SCAN is usually too narrow, unless the bands are inverted, so it needn't be nearer the real one than the gap without."], "caution": "Some of these results are doubtful; see the notes after them.", "structure": {"cell": {"a": 8.379, "b": 3.923, "c": 13.282}, "sites": [["Bi", "2a", 0, 0, 0], ["Bi", "2b", 0.5, 0, 0.0165], ["Bi", "4c", 0.2324, 0, 0.6879], ["O", "2a", 0, 0, 0.5824], ["O", "2b", 0.5, 0, 0.612], ["O", "4c", 0.2402, 0, 0.0848], ["Se", "2a", 0, 0, 0.2969], ["Se", "4c", 0.3542, 0, 0.3516]], "relaxed_in": "r²SCAN", "starting_structure": "a calculated one, made by putting other elements into a structure from the Materials Project or the Crystallography Open Database and relaxing it with the learned potential PET-OMat"}, "values": {"lines_allowed_by_symmetry": 30, "strongest_line_cm-1": null, "strongest_line_percent_of_area": null, "strongest_line_efficiency_1e-9_per_cm_per_sr": null, "total_efficiency_1e-9_per_cm_per_sr": null, "lines": [{"frequency_cm-1": -24, "symmetry": "B1", "area_percent_of_strongest": null, "kinetic_energy_and_motion": "Bi 56%, Se 40%"}, {"frequency_cm-1": 29, "symmetry": "B2", "area_percent_of_strongest": null, "kinetic_energy_and_motion": "Se 52%, Bi 43%"}, {"frequency_cm-1": 42, "symmetry": "A2", "area_percent_of_strongest": null, "kinetic_energy_and_motion": "Bi 99%"}, {"frequency_cm-1": 50, "symmetry": "B1", "area_percent_of_strongest": null, "kinetic_energy_and_motion": "Bi 55%, Se 42%"}, {"frequency_cm-1": 56, "symmetry": "B2", "area_percent_of_strongest": null, "kinetic_energy_and_motion": "Bi 96%"}, {"frequency_cm-1": 64, "symmetry": "B1", "area_percent_of_strongest": null, "kinetic_energy_and_motion": "Bi 60%, Se 32%"}, {"frequency_cm-1": 73, "symmetry": "B2", "area_percent_of_strongest": null, "kinetic_energy_and_motion": "Se 62%, Bi 36%"}, {"frequency_cm-1": 76, "symmetry": "A1", "area_percent_of_strongest": null, "kinetic_energy_and_motion": "Bi 88%"}, {"frequency_cm-1": 78, "symmetry": "B2", "area_percent_of_strongest": null, "kinetic_energy_and_motion": "Se 53%, Bi 47%"}, {"frequency_cm-1": 83, "symmetry": "B1", "area_percent_of_strongest": null, "kinetic_energy_and_motion": "Bi 51%, Se 41%"}, {"frequency_cm-1": 87, "symmetry": "A1", "area_percent_of_strongest": null, "kinetic_energy_and_motion": "Se 71%, Bi 27%"}, {"frequency_cm-1": 99, "symmetry": "A1", "area_percent_of_strongest": null, "kinetic_energy_and_motion": "Se 92%"}, {"frequency_cm-1": 99, "symmetry": "A2", "area_percent_of_strongest": null, "kinetic_energy_and_motion": "Se 98%"}, {"frequency_cm-1": 121, "symmetry": "B1", "area_percent_of_strongest": null, "kinetic_energy_and_motion": "Se 49%, Bi 47%"}, {"frequency_cm-1": 126, "symmetry": "A1", "area_percent_of_strongest": null, "kinetic_energy_and_motion": "Bi 97%"}, {"frequency_cm-1": 127, "symmetry": "B1", "area_percent_of_strongest": null, "kinetic_energy_and_motion": "Se 50%, Bi 48%"}, {"frequency_cm-1": 151, "symmetry": "A1", "area_percent_of_strongest": null, "kinetic_energy_and_motion": "Bi 98%"}, {"frequency_cm-1": 194, "symmetry": "B1", "area_percent_of_strongest": null, "kinetic_energy_and_motion": "O 79%, Se 17%; stretches Bi–O"}, {"frequency_cm-1": 223, "symmetry": "A1", "area_percent_of_strongest": null, "kinetic_energy_and_motion": "Se 99%"}, {"frequency_cm-1": 232, "symmetry": "B2", "area_percent_of_strongest": null, "kinetic_energy_and_motion": "O 90%; stretches Bi–O"}, {"frequency_cm-1": 289, "symmetry": "B1", "area_percent_of_strongest": null, "kinetic_energy_and_motion": "O 96%; stretches Bi–O"}, {"frequency_cm-1": 296, "symmetry": "A2", "area_percent_of_strongest": null, "kinetic_energy_and_motion": "O 98%; stretches Bi–O"}, {"frequency_cm-1": 297, "symmetry": "B2", "area_percent_of_strongest": null, "kinetic_energy_and_motion": "O 98%; stretches Bi–O"}, {"frequency_cm-1": 317, "symmetry": "A1", "area_percent_of_strongest": null, "kinetic_energy_and_motion": "O 97%; stretches Bi–O"}, {"frequency_cm-1": 328, "symmetry": "B1", "area_percent_of_strongest": null, "kinetic_energy_and_motion": "O 91%; stretches Bi–O"}, {"frequency_cm-1": 342, "symmetry": "A1", "area_percent_of_strongest": null, "kinetic_energy_and_motion": "O 98%; stretches Bi–O"}, {"frequency_cm-1": 365, "symmetry": "B1", "area_percent_of_strongest": null, "kinetic_energy_and_motion": "O 100%; stretches Bi–O"}, {"frequency_cm-1": 378, "symmetry": "A1", "area_percent_of_strongest": null, "kinetic_energy_and_motion": "O 94%; stretches Bi–O"}, {"frequency_cm-1": 407, "symmetry": "B2", "area_percent_of_strongest": null, "kinetic_energy_and_motion": "O 99%; stretches Bi–O"}, {"frequency_cm-1": 419, "symmetry": "A1", "area_percent_of_strongest": null, "kinetic_energy_and_motion": "O 97%; stretches Bi–O"}], "optical_modes_by_where_symmetry_allows_them": {"Raman": "3A2", "Raman and infrared": "10A1 + 10B1 + 7B2"}, "mean_electronic_permittivity": 11.07}, "ground_state": {"method": "r²SCAN", "program": "dft", "energy_above_hull_meV_per_atom": 49, "magnetic_order": "none"}, "notes_on_the_results": {"notes": ["Its lines under 50 cm⁻¹ aren't counted among the strongest, in the shares or in the efficiencies. They lie close to the laser's own line, and their areas go nearly as the inverse square of an unsure frequency. As calculated, and in percent of the strongest line above 50 cm⁻¹, those areas are 1 at 29 and under 1 at 42 cm⁻¹.", "By the unsettled areas, the line of largest area above 50 cm⁻¹, at 223 cm⁻¹ and of symmetry A1, has an efficiency of 69657 × 10⁻⁹ per cm and steradian, and 68% of the area of all the transverse lines above 50 cm⁻¹. Together, they have 102424 × 10⁻⁹ per cm and steradian.", "No strongest line or area counts as a value, since the structure is unstable as calculated.", "In the vibration at 223 cm⁻¹, with the largest move of an atom taken as 0.1 Å, the first-order changes of length include +0.20 Å for Se–Se (2.44 Å long).", "For the three strongest lines above 50 cm⁻¹ by the unsettled areas, the sites with at least 15% of the kinetic energy are: Se2 (99%) in the A1 line at 223 cm⁻¹; Bi2 (42%), Bi3 (29%) and Bi1 (17%) in the A1 line at 76 cm⁻¹; Se1 (80%) in the A1 line at 99 cm⁻¹. An element's sites are numbered in the structure's order.", "With a least direct gap of only 1.23 eV in r²SCAN, the Raman strengths are rough, and in our test a gap of 1.2 eV gave ZnO the wrong strongest line. They grow fast as a gap narrows, so any error in the gap shows in them, and a laser of 2.33 eV that is near the real gap, or above it, gives other strengths, by resonance.", "An imaginary frequency means that in r²SCAN the crystal would distort along that vibration. Moving the atoms along the vibration at 24i cm⁻¹ would lower the space group to Cm.", "Polar modes are given at their transverse frequencies, with only the Raman area that is scattered within about 15 cm⁻¹ of those. Their longitudinal and oblique waves scatter at other frequencies, up to 469 cm⁻¹, and are left out of the lines, the total and the shares.", "Its harmonic spectrum, by frozen waves, has a mode of 24i cm⁻¹ at Γ, so the crystal may distort at 0 K, and all of this is for the undistorted structure."]}, "run_times": {"this_property": ["r²SCAN DFPT Γ-point phonons, permittivity and Born charges with their ground state (11 atoms, 120 k-points, further k-points of its own for the field's response): 79 s on 16 vCPUs (AMD EPYC).", "r²SCAN DFPT Γ-point phonons with their ground state (11 atoms, 432 k-points): 2.1 min on 16 vCPUs (AMD EPYC).", "r²SCAN DFPT Raman tensors and χ⁽²⁾ with their ground state (11 atoms, 108 k-points, 605-point k-mesh for the density and further k-points of its own for the field's response): 13 min on 16 vCPUs (AMD EPYC).", "Together these used 4.3 vCPU-hours."]}}